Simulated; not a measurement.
{"formula": "Sc3Zr3RhTe2", "space_group": "P-62m", "property": "Bader charges", "method": {"name": "r²SCAN, with Bader's analysis of the density", "program": "our DFT code", "known_error": "In our tests on over 100 crystals, our DFT code's and VASP's mean charges of an element differed by 0.01 e in the median, and by about 0.3 e at most, in perchlorates, where our DFT code's match a calculation with all the electrons."}, "notes": ["A Bader charge is not an oxidation state: in a salt it's usually smaller, and in an alloy it also counts how the atoms share the space.", "Our own script averages the atoms' charges, and gives any maximum of the density on a bond between two like atoms of a non-metal or metalloid to those atoms.", "Electrons between the atoms, as in an electride, count as an atom's unless the density has a maximum there.", "The values leave out spin–orbit coupling."], "caution": "The crystal's structure or ground state is in some doubt; see the notes after the results.", "values": {"mean_charges_e": {"Sc": 1.36, "Zr": 0.72, "Rh": -2.58, "Te": -1.82}, "mean_basin_volumes_Å3": {"Sc": 12.2, "Zr": 20.8, "Rh": 29.6, "Te": 32.1}}, "structure": {"cell": {"a": 7.8, "c": 3.661}, "sites": [["Sc", "3f", 0.243, 0, 0], ["Zr", "3g", 0.5954, 0, 0.5], ["Rh", "1b", 0, 0, 0.5], ["Te", "2c", "1/3", "2/3", 0]], "relaxed_in": "r²SCAN", "starting_structure": "a calculated one from the Open Quantum Materials Database"}, "ground_state": {"method": "r²SCAN", "program": "our DFT code", "energy_above_hull_meV_per_atom": 68, "magnetic_order": "ferromagnetic", "kind_of_order_is_decided_in_this_method": false}, "notes_on_the_results": {"notes": ["The remaining notes are on the crystal's structure and ground state.", "The magnetic order is undecided, since the lowest states are too close to rank with confidence. DFT often gives a metal weak moments that the real one lacks, so this one's may not be real."]}, "run_times": {"this_property": ["Our DFT code, r²SCAN single point with Bader charges (9 atoms, 686 k-points, spin-polarised): 42 s on 16 vCPUs (AMD EPYC)."]}}